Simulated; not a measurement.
{"formula": "Cu2Au4Al", "space_group": "I4/mmm", "property": "plasma frequency and Fermi velocity", "method": {"name": "r²SCAN", "program": "The DFT code and BoltzTraP2 26.3.1", "known_error": "In our tests on 28 metals, its plasma frequencies missed the measured ones by 13% in the median and were mostly too high, most of all in the magnets Fe and FeSn, at 1.7 and 2.6 times the measured."}, "notes": ["BoltzTraP2 interpolated the bands from 1063 irreducible k-points. The sums over the Fermi surface are at 300 K, without spin–orbit coupling. The plasma frequency is Drude's, unscreened. All electrons are taken to have one mean free path λ, which isn't calculated. Correlations that make electrons heavier are left out."], "values": {"plasma_frequency_eV": 6.28, "rms_fermi_velocity_1e5_m_per_s": 9.26, "resistivity_times_mean_free_path_1e-16_ohm_m2": 12.1, "lowest_plasma_frequency_eV": 6.05, "highest_plasma_frequency_eV": 6.4, "resistivity_times_mean_free_path_along_best_axis_1e-16_ohm_m2": 11.9, "resistivity_times_mean_free_path_along_worst_axis_1e-16_ohm_m2": 12.6}, "structure": {"cell": {"a": 5.76, "c": 6.907}, "sites": [["Cu", "4c", 0, 0.5, 0], ["Au", "8f", 0.25, 0.25, 0.25], ["Al", "2a", 0, 0, 0]], "relaxed_in": "r²SCAN", "starting_structure": "a calculated one from the Alexandria database"}, "ground_state": {"method": "r²SCAN", "program": "dft", "energy_above_hull_meV_per_atom": 22, "magnetic_order": "none"}, "notes_on_the_results": {"notes": ["The plasma frequency is 6.40 eV in the ab plane and 6.05 along c, with a root mean square of 6.28. On their own k-mesh, these sums have 0.29 states per eV and atom at the Fermi level.", "The resistivity times λ is 11.9 × 10⁻¹⁶ Ω m² in the ab plane and 12.6 along c, with a harmonic mean of 12.1."]}, "run_times": {"this_property": ["r²SCAN single point with band energies, 2 runs (7 atoms, 384 k-points): 15 s (bands at 75 k-points) and 16 s (bands at 163 k-points) on 4 vCPUs (AMD EPYC).", "r²SCAN single point with band energies, 5 runs (7 atoms, 384 k-points): from 9 s (bands at 320 k-points) to 16 s (bands at 1,063 k-points) on 16 vCPUs (AMD EPYC), summing to 59 s.", "BoltzTraP2, band interpolation and Boltzmann transport, 4 runs (7 atoms, 3 bands): from 9 s (163 irreducible k-points) to 17 s (1,063 irreducible k-points) on 4 vCPUs (AMD EPYC), summing to 46 s.", "Together these used 21 vCPU-minutes."]}}